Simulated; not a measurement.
{"formula": "Cs2LiCaBr5", "space_group": "Cmc2_1", "property": "refractive index and optical absorption", "method": {"name": "r²SCAN+rVV10 by independent particles, moved to HSE06's gap, without excitons, local fields, phonons or spin–orbit coupling", "program": "dft", "known_error": "In our tests on 54 crystals with direct gaps over 1.2 eV, it missed the refractive index measured below the gap by 3% on average, while Abbe numbers were about a quarter too high, and absorption near the edge was often only half the measured."}, "notes": ["The onsets rest on HSE06's gap, which is too narrow in such halides, and leave out excitons, which lower a real edge and so take back part of that error. In our tests on five, that gap lay from 1.5 eV under the measured edge of absorption to 0.3 above it.", "Coordinates of k are in the reciprocal axes of the conventional cell.", "The remaining notes are on the crystal's structure and ground state.", "The gap of a halide in r²SCAN+rVV10 is typically 25 to 35% too narrow, by our tests."], "caution": "Some of these results are doubtful; see the notes after them.", "values": {"refractive_index_at_long_wavelengths": 1.7, "electronic_permittivity": 2.88, "refractive_index_at_589_nm": 1.72, "refractive_index_at_589_nm_by_polarisation": {"along a": 1.73, "along b": 1.73, "along c": 1.71}, "birefringence_at_long_wavelengths": 0.013, "birefringence_at_589_nm": 0.015, "abbe_number": 38, "onset_of_direct_absorption_at_1_per_μm_eV": 5.73, "onset_above_band_gap_eV": 0.19, "onset_of_direct_absorption_at_10_per_μm_eV": 6.49, "direct_absorption_at_589_nm_per_μm": 0, "efficiency_of_an_ideal_solar_cell_0.5_μm_thick_by_direct_absorption_percent": 0.0}, "structure": {"cell": {"a": 4.429, "b": 20.449, "c": 14.172}, "sites": [["Cs", "4a", 0, 0.1076, 0], ["Cs", "4a", 0, 0.1284, 0.3779], ["Li", "4a", 0, 0.4361, 0.2361], ["Ca", "4a", 0, 0.2079, 0.669], ["Br", "4a", 0, 0.0665, 0.6439], ["Br", "4a", 0, 0.2837, 0.0349], ["Br", "4a", 0, 0.3119, 0.3047], ["Br", "4a", 0, 0.3447, 0.6859], ["Br", "4a", 0, 0.4972, 0.383]], "relaxed_in": "r²SCAN+rVV10", "starting_structure": "a calculated one from the Alexandria database"}, "ground_state": {"method": "r²SCAN+rVV10", "program": "dft", "energy_above_hull_meV_per_atom": 24, "magnetic_order": "none"}, "notes_on_the_results": {"notes": ["Every transition is moved up by 0.66 eV, which makes the least direct gap 5.54 eV, as in HSE06. That is also its band gap.", "The transition across r²SCAN+rVV10's least direct gap, at the zone-boundary point k = (0, 1, 0), is weak: its Kane energy 2|p|²/m is 0.02 eV, as a mean over polarisations (0.07 along a, 0.00 along b and 0.00 along c). The first transition at that point whose mean Kane energy is 1 eV or more lies 0.92 eV higher.", "Some polarisation reaches 1 per μm at 5.60 eV, and at 5.78 eV all of them do, a spread of 0.18 eV. By axis, it is first reached at 5.60 eV along a, 5.75 eV along b and 5.78 eV along c. In between, the strongest absorption falls back to 1.7 per μm, at 5.77 eV.", "Up to 13 eV, the mean ε₂, smoothed by 0.1 eV, has peaks of 3.6 at 7.3 eV and 4.7 at 8.6 eV.", "Spin–orbit coupling, which is left out, narrows the least direct gap by 0.12 eV, and may move the onsets by as much."]}, "run_times": {"this_property": ["HSE06 single point with band energies (18 atoms, 10 k-points, bands at 4 k-points): 29 s on 16 vCPUs (Intel Xeon).", "r²SCAN+rVV10 single point with independent-particle optics (18 atoms, 40 k-points, 20-point k-mesh for the optics, 185 bands, k·p interpolation between the k-points): 3.2 min on 4 vCPUs (Intel Xeon).", "r²SCAN+rVV10 single point with independent-particle optics (18 atoms, 40 k-points, 1 k-point for the optics, 68 empty bands): 2.0 min on 4 vCPUs (Intel Xeon).", "Together these used 29 vCPU-minutes."]}}